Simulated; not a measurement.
{"formula": "BiIn2S4", "space_group": "P4/nnc", "property": "surface energy and band edges", "of": {"face": "(1 1 0)", "termination": "half a plane of Bi, with S at 0.81 Å beneath it as cut"}, "method": {"name": "r²SCAN+rVV10 on a slab, with HSE06 for the band edges that are marked so", "program": "dft", "known_error": "In our tests on ten faces, ionisation energies were on average 0.4 eV off in HSE06 and 0.8 in r²SCAN, and up to 1.1 and 1.7 too low (MgO), and seven faces' affinities 0.3 and 0.4 eV off on average, and up to 0.9 and 1.2; the surface energy is untested."}, "notes": ["The band edges are the crystal's own, and leave out the face's states in the gap.", "The cut leaves half of one plane on each side, and a face that ends in a whole plane can have very different values.", "The cut breaks 5.7 Bi–S (2.83 Å) bonds per nm², for the two new faces together.", "The slab is bare and stoichiometric. A learned potential (PET-OMat) chose its cut and starting positions, from which r²SCAN+rVV10 relaxed it, with its middle held. A reconstruction may have been missed.", "The remaining notes are on the crystal's structure and ground state.", "Without spin–orbit coupling, the gap in r²SCAN+rVV10 of a compound of Pb, Bi or Po can be far wider than the real one, as it is in PbTe and Bi₂Te₃.", "With spin–orbit coupling a gap in r²SCAN+rVV10 is usually too narrow, so it needn't be nearer the real one than the gap without."], "structure": {"origin_choice": 2, "cell": {"a": 7.565, "c": 13.199}, "sites": [["Bi", "4e", 0.25, 0.25, 0.1284], ["In", "4c", 0.25, 0.75, 0.75], ["In", "4d", 0.25, 0.75, 0], ["S", "16k", 0.0797, 0.5724, 0.6256]], "relaxed_in": "r²SCAN+rVV10", "starting_structure": "a guess, made by putting other elements into another crystal's structure, and relaxing or resizing it with learned potentials", "slab": {"atoms": 84, "thickness_A": 16.0, "surface_cell": {"a": 10.7, "b": 13.2, "gamma": 90.0}}}, "values": {"surface_energy_J_per_m2": 0.44, "ionisation_energy_eV": 5.54, "electron_affinity_eV": 3.25, "ionisation_energy_hse06_eV": 5.75, "electron_affinity_hse06_eV": 3.05, "gap_at_face_eV": 1.84, "filled_surface_states_above_valence_top_eV": 0.14, "empty_surface_states_below_conduction_bottom_eV": 0.31, "tensile_surface_stress_averaged_over_directions_N_per_m": 0.1, "outer_atoms_move_out_from_slab_middle_A": {"Bi": -0.36}}, "ground_state": {"method": "r²SCAN+rVV10", "program": "dft", "energy_above_hull_meV_per_atom": 41, "magnetic_order": "none"}, "notes_on_the_results": {"notes": ["The values leave out spin–orbit coupling, which takes the crystal's gap from 2.29 to 1.78 eV, and can move both band edges."]}, "run_times": {"this_property": ["The learned potential PET-OMat, first guess at the structure, which DFT may not use (28 atoms): 9 s on 4 vCPUs (Intel Xeon).", "The learned potential PET-OMat, screening and relaxations of candidate slabs, 5 runs: from 98 s (at most 128 atoms, 1 face) to 7.6 min (at most 128 atoms, 13 faces) on 16 vCPUs, summing to 20 min.", "r²SCAN+rVV10 relaxation in a fixed cell, 6 runs (cell with vacuum): from 51 s (56 atoms, 6 k-points, 6 steps) to 5.0 min (84 atoms, 3 k-points, 21 steps) on 16 vCPUs (AMD EPYC), summing to 11 min.", "r²SCAN+rVV10 single point, 11 runs: from 16 s (56 atoms, 2 k-points, cell with vacuum) to 4.7 min (84 atoms, 32 k-points, cell with vacuum) on 16 vCPUs (AMD EPYC), summing to 12 min.", "r²SCAN+rVV10 single point, 4 runs (28 atoms): from 29 s (21 k-points) to 37 s (24 k-points) on 4 vCPUs (AMD EPYC), summing to 2.2 min.", "r²SCAN+rVV10 single point with band energies, 2 runs (84 atoms, cell with vacuum): 2.0 min (6 k-points, bands at 17 k-points) and 2.3 min (4 k-points, bands at 14 k-points) on 16 vCPUs (AMD EPYC).", "r²SCAN+rVV10 single point with band energies, 2 runs (28 atoms, bands at 1 k-point): 18 s (8 k-points) and 22 s (18 k-points) on 4 vCPUs (AMD EPYC).", "HSE06 single point with band energies (28 atoms, 18 k-points, bands at 2 k-points): 35 s on 32 vCPUs (AMD EPYC).", "HSE06 single point, 2 runs (56 atoms, 2 k-points, cell with vacuum): 19 to 20 min each on 16 vCPUs (AMD EPYC).", "Together these used 24 vCPU-hours.", "These runs were for 5 cuts of its faces together."]}}